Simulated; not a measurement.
{"formula": "NbPd8Cu2", "space_group": "C2/m", "property": "Bader charges", "method": {"name": "r²SCAN, with Bader's analysis of the density", "program": "our DFT code", "known_error": "In our tests on over 100 crystals, our DFT code's and VASP's mean charges of an element differed by 0.01 e in the median, and by about 0.3 e at most, in perchlorates, where our DFT code's match a calculation with all the electrons."}, "notes": ["Sites are numbered by element in the order of the structure's list, and are given only where an element's atoms differ by 0.05 e or more.", "A Bader charge is not an oxidation state: in a salt it's usually smaller, and in an alloy it also counts how the atoms share the space.", "Our own script averages the atoms' charges, and gives any maximum of the density on a bond between two like atoms of a non-metal or metalloid to those atoms.", "Electrons between the atoms, as in an electride, count as an atom's unless the density has a maximum there."], "values": {"mean_charges_e": {"Nb": 1.59, "Pd": -0.26, "Cu": 0.25}, "charges_of_unlike_sites_e": {"Pd1": -0.24, "Pd2": -0.23, "Pd3": -0.3, "Pd4": -0.27}, "mean_basin_volumes_Å3": {"Nb": 12.3, "Pd": 15.5, "Cu": 11.6}}, "structure": {"cell": {"a": 13.775, "b": 3.959, "c": 6.103, "beta": 106.23}, "sites": [["Nb", "2a", 0, 0, 0], ["Pd", "4i", 0.0964, 0, 0.4549], ["Pd", "4i", 0.1814, 0, 0.9186], ["Pd", "4i", 0.3609, 0, 0.8107], ["Pd", "4i", 0.4545, 0, 0.2701], ["Cu", "4i", 0.274, 0, 0.3643]], "relaxed_in": "r²SCAN", "starting_structure": "a calculated one from the Alexandria database"}, "ground_state": {"method": "r²SCAN", "program": "our DFT code", "energy_above_hull_meV_per_atom": 21, "magnetic_order": "none"}, "run_times": {"this_property": ["Our DFT code, r²SCAN single point with Bader charges (11 atoms, 600 k-points): 41 s on 16 vCPUs (Intel Xeon)."]}}